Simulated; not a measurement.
{"formula": "SiC", "space_group": "P6_3mc", "property": "point defect", "of": {"defect": "Al on C's site", "site": ["C", "2b", "1/3", "2/3", 0.2186]}, "method": {"name": "r²SCAN supercell at one k-point, searched from several starting structures in PBEsol, corrected for its size, and set against HSE06's band edges, with the energies of the states that are stable or nearly so from a larger supercell of 304 atoms", "program": "VASP 6.6.1, with our DFT code for the band edges and the permittivity, our DFT code for the search for higher spins, and pydefect 0.10.1 for the correction", "known_error": "Twenty-four acceptors' levels were 0.26 eV from measured ones on average, and mostly too deep; formation energies were 0.5 eV off for Schottky and Frenkel pairs, nearly all in halides, and a like calculation of neutral oxygen vacancies was 0.8 eV off; those tests had no larger supercell, with which 21 acceptors' error fell from 0.22 to 0.16 eV."}, "notes": ["The remaining notes are on the crystal's structure and ground state.", "The gap in r²SCAN is typically 20 to 30% too narrow, by our tests."], "caution": "Some of these results are doubtful; see the notes after them.", "structure": {"cell": {"a": 3.079, "c": 20.137}, "sites": [["Si", "2a", 0, 0, 0], ["Si", "2b", "1/3", "2/3", 0.1249], ["Si", "2b", "1/3", "2/3", 0.3751], ["Si", "2b", "1/3", "2/3", 0.75], ["C", "2a", 0, 0, 0.0938], ["C", "2b", "1/3", "2/3", 0.2186], ["C", "2b", "1/3", "2/3", 0.4688], ["C", "2b", "1/3", "2/3", 0.844]], "relaxed_in": "r²SCAN", "starting_structure": "a measured one from the Crystallography Open Database"}, "values": {"host_band_gap_eV": 2.66, "stable_charges": [3, 1, 0, -1], "further_charges_may_be_stable": true, "transition_levels": [{"charges": "+3/+1", "above_valence_band_eV": 0.88, "below_conduction_band_eV": 1.78}, {"charges": "+1/0", "above_valence_band_eV": 1.44, "below_conduction_band_eV": 1.22}, {"charges": "0/-1", "above_valence_band_eV": 1.96, "below_conduction_band_eV": 0.69}], "formation_energy_with_fermi_level_at_valence_band_top_eV": {"+3": 4.08, "+1": 5.83, "0": 7.27, "-1": 9.23}, "formation_energy_with_fermi_level_in_mid_gap_eV": 7.16, "growth_for_these_energies": {"favours_the_defect": "most", "chemical_potentials_from_elements_at_0_K_eV": {"Al": 0.0, "C": -0.6}, "in_equilibrium_with": ["elemental Al", "elemental Si"]}, "unpaired_electrons": {"+3": 2, "+1": null, "0": 1, "-1": 0}}, "measured": ["Measured on SiC (6H, P63mc): defect level above the valence band 0.23 eV (for Al, acceptor).", "Measured on SiC (6H, P63mc): defect level above the valence band 0.249 eV (for Al, acceptor, one of several levels listed).", "Measured on SiC (6H, P63mc): defect level above the valence band 239 meV (for Al, shallow acceptor).", "Measured on SiC (6H, P63mc): defect level above the valence band 200 meV (for Al, acceptor).", "Measured on SiC (phase not stated, 4-layer polytype): defect level above the valence band 190 meV (for Al, acceptor, shallowest reported value, approximate, polytype not restated (4H discussed)).", "Measured on SiC (4H, P63mc): defect level above the valence band 200 meV (for Al, acceptor, approximate)."], "ground_state": {"method": "r²SCAN", "program": "our DFT code", "energy_above_hull_meV_per_atom": 0, "magnetic_order": "none"}, "notes_on_the_results": {"notes": ["Charges from +3 to −1 were calculated, in a supercell of 144 atoms whose images lie 9.2 Å apart. There, at one mean-value k-point, away from Γ, VASP relaxed 66 defect structures with PBEsol, and then, with r²SCAN, the best at each charge that the defect held. A relaxation stops, often at its first step in the second functional, once it is predicted to gain under 4 meV more in the first or 8 meV in the second, and that gain is counted. One that runs out of steps may have up to 50 meV left. The size correction (after Kumagai and Oba) uses a static permittivity of 9.8 to 10.1 by axis. Each of three sites of C had its own search through the charges. The numbers here are for the site C2, on which the defect costs least in r²SCAN, to within 0.05 eV, at a charge of 0. Of the four sites that C has, only three were calculated.", "Aligned by the mean electrostatic potential, HSE06's valence-band top lies 0.49 eV below r²SCAN's, and its conduction-band bottom 0.02 eV above r²SCAN's, whose gap is 2.14 eV with the supercell's settings. Unless it is said below, a deep level stays put while those edges move, so its depth changes by that edge's shift.", "With r²SCAN, VASP also relaxed the states that are stable or nearly so in a larger supercell, of 304 atoms whose images lie 13.4 Å apart, and corrected them likewise. That changed their energies by +0.18 eV at +3, +0.10 eV at +2, −0.02 eV at +1, −0.04 eV at 0 and −0.40 eV at −1. The results include those changes, while the structures, the relaxation that follows a capture and any other state's energy are the first cell's. Counting from the valence-band top, the first cell alone gave (+3/+1) at 0.98 eV; (+1/0) at 1.45 eV; (0/−1) at 2.33 eV. A still larger cell might move (0/−1) by up to as much again, either way.", "The level (+3/+1) takes more than one electron at once, but the energy at a charge of +2 isn't settled, so a negative U isn't shown.", "At a charge of −1, it has 4 Si at 2.17 Å, where C had 4 Si at 1.89 Å. At a charge of 0, with one unpaired electron and 62% of the atoms' spin on one Si, one Al and two C, it has 4 Si at 2.16 to 2.23 Å, where C had 4 Si at 1.89 Å. At a charge of +1, with two unpaired electrons and 50% of the atoms' spin on one Al and three Si, it has 4 Si at 2.18 to 2.26 Å, where C had 4 Si at 1.89 Å. At a charge of +3, with two unpaired electrons and 53% of the atoms' spin on three Si and one Al, it has 3 C at 2.05 to 2.08 Å and 3 Si at 2.28 Å, where C had 4 Si at 1.89 Å (of which 1 Si is now 3.44 Å away), and lies 1.4 Å off the site.", "Where a closed shell's last filled and first empty orbitals lay close in energy and were at least partly localised, our DFT code relaxed it in r²SCAN both without spin and as a triplet, in the first supercell. For the charge of +3, where they lay 0.34 eV apart, the triplet was then relaxed in VASP too, and there it lies 0.15 eV lower than the closed shell, and so takes its place. For the charge of +1, where they lay 0.45 eV apart, the triplet was then relaxed in VASP too, and there it lies 0.02 eV lower than the closed shell, and so takes its place. So the spin at +1 is unsure in r²SCAN. The spins' order may differ in the larger supercell, where they weren't compared. No state with opposed spins and no net moment was sought.", "No figures are given for its capture of a hole at a charge of −1, since the larger supercell changed the energies of the two charges very unequally, but the atoms' relaxation between them was calculated only in the smaller one.", "The levels on the other sites are only for information, and are from r²SCAN's energies in the first supercell, counted from HSE06's valence-band top. On C4 it costs 0.06 eV less in mid-gap, and has (+3/+1) at 0.88 eV; (+1/0) at 1.52 eV; (0/−1) at 2.36 eV. On C3 it costs 0.02 eV more in mid-gap, and has (+3/+2) at 1.24 eV; (+2/+1) at 1.31 eV; (+1/0) at 1.51 eV; (0/−1) at 2.32 eV.", "This method gives each carrier all of its band edge's move from r²SCAN to HSE06, or none of it, though a carrier may really take a part. Carriers that several atoms near the defect share, or that spread widely only in the larger supercell, are given none, which may leave the calculated state too low at a charge of +3, +2 and +1. So the energy at a charge of +2 turns on that, and isn't settled.", "These numbers aren't settled, and are only for information. With the Fermi level at the valence-band top, the formation energy came out at 5.01 eV at a charge of +2.", "No charge more positive than +3 was calculated, though it may reach one, so a level may be missing, and the formation energy too high. Each charge's spin was chosen in PBEsol, unless a triplet was run as above, and at a k-point that splits degenerate levels, so a higher one may be the true one. Only the nearest neighbours are listed, so longer bonds may be left out. An element's sites are numbered in the order in which the structure lists them. HSE06 often makes so wide a gap too narrow, by a few tenths of an eV or, in the widest, by over 2 eV, so levels may lie further from one edge or both than is given, and one just inside the true gap may be missed. The edges' error also passes into the formation energies of charged states, and of those with a shallow or localised carrier.", "The remaining notes are on the crystal's structure and ground state.", "One structure of this formula that might lie lower, SiC (a second form in space group R3m, with 98 atoms in its primitive cell), went uncalculated, so the energy above the hull may be too low."]}, "run_times": {"this_property": ["Our DFT code, r²SCAN single point (16 atoms, 128 k-points): 8 s on 4 vCPUs (AMD EPYC).", "Our DFT code, HSE06 single point (16 atoms, 128 k-points): 29 s on 16 vCPUs (AMD EPYC).", "Our DFT code, r²SCAN single point with band energies (16 atoms, 200 k-points, bands at 4 k-points): 8 s on 4 vCPUs (AMD EPYC).", "Our DFT code, r²SCAN DFPT Γ-point phonons, permittivity and Born charges with their ground state (16 atoms, 128 k-points, further k-points of its own for the field's response): 30 s on 16 vCPUs (AMD EPYC).", "pydefect, finite-size charge corrections, 87 runs: 2 to 6 s each on 4 vCPUs, summing to 4.2 min.", "Our DFT code, r²SCAN relaxation of a supercell's atoms, to compare its spins, 10 runs (144 atoms, 1 k-point): from 54 s (1 step) to 11 min (spin-polarised, 5 steps) on 4 vCPUs (Intel Xeon), summing to 43 min.", "Its runs, timed or not, include those on the perfect crystal, and any on an element, but not those behind its hull of competing phases."]}}